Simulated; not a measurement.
{"formula": "BiCo3O8", "space_group": "C2/m", "property": "Bader charges", "method": {"name": "r²SCAN+U (U = 2.3 eV on Co), with Bader's analysis of the density", "program": "our DFT code", "known_error": "In our tests on over 100 crystals, our DFT code's and VASP's mean charges of an element differed by 0.01 e in the median, and by about 0.3 e at most, in perchlorates, where our DFT code's match a calculation with all the electrons."}, "notes": ["Sites are numbered by element in the order of the structure's list, and are given only where an element's atoms differ by 0.05 e or more.", "A Bader charge is not an oxidation state: in a salt it's usually smaller, and in an alloy it also counts how the atoms share the space.", "Our own script averages the atoms' charges, and gives any maximum of the density on a bond between two like atoms of a non-metal or metalloid to those atoms.", "The values leave out spin–orbit coupling.", "The remaining notes are on the crystal's structure and ground state.", "In our tests on oxides, the gap in r²SCAN with a U missed measured ones by 0.5 eV on average, and was about as often too wide as too narrow.", "r²SCAN+U can choose the wrong magnetic order, or give one to a crystal that really has none.", "With a U, an order of the d orbitals can distort a crystal far more than it really does."], "caution": "The crystal's structure or ground state is in some doubt; see the notes after the results.", "values": {"mean_charges_e": {"Bi": 2.45, "Co": 1.61, "O": -0.91}, "charges_of_unlike_sites_e": {"Co1": 1.5, "Co2": 1.66}, "mean_basin_volumes_Å3": {"Bi": 14.8, "Co": 6.8, "O": 13.1}}, "structure": {"cell": {"a": 9.623, "b": 5.602, "c": 6.133, "beta": 122.1}, "sites": [["Bi", "2a", 0, 0, 0], ["Co", "2c", 0, 0, 0.5], ["Co", "4f", 0.25, 0.25, 0.5], ["O", "4i", 0.2338, 0, 0.684], ["O", "4i", 0.2571, 0, 0.2944], ["O", "8j", 0.0216, 0.2352, 0.2955]], "relaxed_in": "r²SCAN+U (U = 2.3 eV on Co)", "starting_structure": "a calculated one from the Materials Project"}, "ground_state": {"method": "r²SCAN+U", "program": "our DFT code", "energy_above_hull_meV_per_atom": 196, "magnetic_order": "antiferromagnetic"}, "notes_on_the_results": {"notes": ["The remaining notes are on the crystal's structure and ground state.", "The crystal's relaxation began in space group R-3m with 12 atoms in the primitive cell, and didn't keep that symmetry.", "Another structure of this formula, one from the Materials Project in space group P4_32_12, lies 14 meV per atom below the crystal."]}, "run_times": {"this_property": ["Our DFT code, r²SCAN+U single point with Bader charges (24 atoms, 144 k-points, spin-polarised): 95 s on 16 vCPUs (AMD EPYC)."]}}